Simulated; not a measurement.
{"property": "segregation of a dopant, solute or vacancy to a planar fault", "host": "Ru", "host_structure": "hcp", "fault": "I2 stacking fault on (0 0 0 1)", "guest": "Pd on a site of Ru", "series": ["Guests on sites of Ru at the I2 stacking fault on (0 0 0 1) in hcp Ru"], "definition": "A segregation energy is that of the cell with the guest at a site, less that with it at the reference, 11.8 Å from the fault's middle. A negative one means that the fault binds the guest.", "method": "r²SCAN, with plane waves and PAW, in a fixed periodic cell of 144 sites, in which the faults lie 26 Å apart and the guest 9.4 Å from its images. The learned potential PET-MAD, which knows no charge, relaxed 15 starts, with the guest or its neighbours pushed off each site. r²SCAN relaxed every atom, from each ideal site, keeping each start's symmetry. The plane waves faded out smoothly about a cutoff of 450 eV, with Gaussian smearing of 0.2 eV, and energies are taken to zero width. It was relaxed on 4×4×1 k-points, and its energy is on 7×7×2. The DFT code's search for lower electronic states ran on each final structure, on the coarser mesh, and included magnetic ones. PBEsol and RPBE repeated the main sites as single points on r²SCAN's structures, at 360 and 360 eV. The structures were scaled by 0.996 for PBEsol and 1.011 for RPBE, which brings the pure host to that functional's own volume. There is no spin–orbit coupling, and no vibration or temperature. Neighbours are listed out to 3.22 Å, or to 1.22 times the nearest one's distance if that is more.", "known_errors": "No segregation energy has been checked directly. The changes that they imply in an intrinsic fault's energy missed their check against four measured alloys of Cu and Ag, with 5 to 10% of solute: all fell, as measured, but the median error was 75% (8 mJ/m²), and the three of Cu fell too far. Wider or longer cells, or denser k-meshes, moved the energies of ten substitutional solutes in nonmagnetic elemental metals by 0.005 eV (5%) on average, and at most by 0.02. Larger cells weren't tried in compounds. A search with three times the starts and no symmetry changed one of 13 cases drawn at random, none of them an interstitial, by over 0.01 eV. That was Ni in TiN, by 0.06, which can leave its site in several directions. A metal's expansion is an estimate, corrected by the finer mesh's stress and a guessed stiffness, and can differ by 0.05 Å from its relaxed structure's.", "doubts": ["Some of these results are doubtful; see the notes after them."], "segregation_energy_on_the_site_nearest_the_fault's_middle_eV": {"r2SCAN": -0.405, "PBEsol": -0.375, "RPBE": -0.375}, "sites": [{"height_ang": -1.11, "segregation_energy_eV": {"r2SCAN": -0.405, "PBEsol": -0.375, "RPBE": -0.375}, "r2SCAN": {"without_the_guest": {"stacking": "cubic", "neighbours_ang": "3 Ru at 2.643, 6 Ru at 2.704, 3 Ru at 2.720", "bader_charge_e": -0.01}, "neighbours_ang": "1 Ru at 2.687, 2 Ru at 2.693, 2 Ru at 2.726, 1 Ru at 2.740, 4 Ru at 2.748, 2 Ru at 2.752", "move_off_the_site_ang": 0.04, "bader_charge_e": -0.28, "segregation_on_the_coarser_mesh_eV": -0.412}}, {"height_ang": -3.25, "segregation_energy_eV": {"r2SCAN": -0.041, "PBEsol": -0.037, "RPBE": -0.038}, "r2SCAN": {"without_the_guest": {"stacking": "hexagonal", "neighbours_ang": "3 Ru at 2.627, 3 Ru at 2.643, 6 Ru at 2.704", "bader_charge_e": 0.01}, "neighbours_ang": "3 Ru at 2.677, 1 Ru at 2.691, 2 Ru at 2.696, 6 Ru at 2.718", "move_off_the_site_ang": 0.02, "bader_charge_e": -0.28, "segregation_on_the_coarser_mesh_eV": -0.04}}, {"height_ang": -5.36, "segregation_energy_eV": {"r2SCAN": 0.05}, "r2SCAN": {"without_the_guest": {"stacking": "hexagonal", "neighbours_ang": "3 Ru at 2.627, 3 Ru at 2.648, 6 Ru at 2.704", "bader_charge_e": 0.0}, "neighbours_ang": "3 Ru at 2.663, 3 Ru at 2.672, 6 Ru at 2.725", "move_off_the_site_ang": 0.01, "bader_charge_e": -0.28, "segregation_on_the_coarser_mesh_eV": 0.046}}, {"height_ang": -9.63, "segregation_energy_eV": {"r2SCAN": -0.032}, "r2SCAN": {"without_the_guest": {"stacking": "hexagonal", "neighbours_ang": "6 Ru at 2.643, 6 Ru at 2.704", "bader_charge_e": 0.0}, "neighbours_ang": "6 Ru at 2.676, 6 Ru at 2.723", "move_off_the_site_ang": 0.0, "bader_charge_e": -0.28, "segregation_on_the_coarser_mesh_eV": -0.039}}, {"height_ang": -11.76, "role": "the reference", "stands_at_eV": 0.0, "r2SCAN": {"without_the_guest": {"stacking": "hexagonal", "neighbours_ang": "6 Ru at 2.641, 6 Ru at 2.704", "bader_charge_e": 0.0}, "neighbours_ang": "6 Ru at 2.673, 6 Ru at 2.724", "move_off_the_site_ang": 0.0, "bader_charge_e": -0.28}}], "change_in_the_fault's_energy_for_each_percent_of_those_sites_mJ_per_m2": {"about": "It's an estimate for dilute guests spread at random, with no segregation. One part sums the energies on the 6 atomic planes of Ru nearest the fault, and is uncertain by about 4.9, from the reference alone. The other is from the fault's own stress, as each per cent changes the lattice by +0.03%, taken as alike along all axes.", "r2SCAN": -19.0, "its_parts": {"from_the_sites": -20.0}}, "relaxation_volume_at_the_reference_from_the_cell's_pressure_r2SCAN_ang3": 1.2, "clean_fault_r2SCAN": {"energy_mJ_per_m2": 661, "expansion_along_the_normal_ang": 0.08, "volume_for_each_site_ang3": 13.54}, "perfect_crystal_r2SCAN": {"space_group": "P6_3/mmc (194)", "unstrained_cell_to_which_the_indices_refer": {"a_ang": 2.704, "b_ang": 2.704, "c_ang": 4.263, "alpha": 90.0, "beta": 90.0, "gamma": 120.0}, "bulk_modulus_at_fixed_shape_and_sites_GPa": 338}, "structures_r2SCAN": {"about": "The atoms are those nearest the guest, in Å from it, with z along the fault's normal.", "cell_ang": [[8.113, -4.684, 0.0], [0.0, 9.368, 0.0], [-1.352, -0.781, 25.654]], "at_a_height_of_-1.11_ang": ["Pd 0.000 0.000 0.000", "Ru -1.348 -0.778 -2.190", "Ru 0.010 1.570 -2.188", "Ru 1.365 -0.777 -2.188", "Ru 0.016 -1.581 2.220", "Ru -1.362 0.804 2.220", "Ru 1.393 0.804 2.219", "Ru 1.364 2.384 -0.035", "Ru 2.747 -0.010 -0.035", "Ru 1.380 -2.378 -0.034", "Ru -1.369 2.384 -0.034", "Ru -1.384 -2.378 -0.035", "Ru -2.752 -0.010 -0.035", "Ru -2.678 -1.546 2.185", "Ru 0.009 -3.108 -2.167", "Ru -2.687 1.561 -2.167", "Ru 2.706 1.562 -2.168", "Ru 2.712 -1.546 2.183", "Ru 0.017 3.122 2.183", "Ru 0.008 0.004 -4.289", "Ru -1.347 -0.777 4.326", "Ru 0.006 1.565 4.325", "Ru 1.359 -0.777 4.325", "Ru -1.331 -3.886 2.197", "Ru -4.031 0.791 2.197", "Ru 1.364 -3.887 2.197", "Ru -2.684 3.125 2.197", "Ru -1.344 3.910 -2.176", "Ru 2.714 -3.119 -2.176", "Ru 4.068 -0.776 -2.177"], "at_the_reference": ["Pd 0.000 0.000 0.000", "Ru 1.358 0.784 -2.161", "Ru -0.004 -1.573 -2.161", "Ru -1.365 0.783 -2.161", "Ru 1.361 0.786 2.163", "Ru -0.001 -1.571 2.163", "Ru -1.361 0.785 2.163", "Ru -1.357 -2.360 0.001", "Ru -2.723 0.005 0.001", "Ru 1.366 2.357 0.000", "Ru 2.724 0.004 0.000", "Ru 1.359 -2.361 0.001", "Ru -1.365 2.358 0.001", "Ru 2.696 -1.562 -2.126", "Ru -0.004 3.116 -2.126", "Ru 2.701 -1.560 2.127", "Ru 0.000 3.119 2.127", "Ru -2.702 -1.560 2.127", "Ru -2.705 -1.562 -2.126", "Ru -0.003 -0.002 -4.261", "Ru 0.002 0.001 4.267", "Ru 2.703 3.123 -2.133", "Ru 4.056 0.779 -2.133", "Ru -1.353 -3.907 2.135", "Ru 1.352 -3.907 2.135", "Ru 1.349 -3.909 -2.132", "Ru -4.060 0.782 2.135", "Ru -2.707 3.125 2.135", "Ru -2.711 3.123 -2.132", "Ru 0.001 -4.683 0.001"]}, "notes_on_the_results": {"doubts": ["The two farthest sites differ by 0.032 eV, or 8% of the largest energy near the fault, so the reference is that uncertain."]}, "run_times": ["r²SCAN relaxation of the perfect crystal, in the DFT code (2 atoms): 19 s on 8 vCPUs (AMD EPYC).", "r²SCAN relaxation of a fault, with single points of it and of the perfect crystal, in the DFT code (12 atoms): 246 s on 16 vCPUs (AMD EPYC).", "a search of a guest's sites and forms on the learned potential PET-MAD (144 atoms): 43 s on 16 vCPUs (Intel Xeon).", "r²SCAN runs of the wide cell without a guest, in the DFT code, 2 runs (144 atoms): 166 to 395 s each on 16 vCPUs (AMD EPYC).", "r²SCAN relaxation and single point of a guest at one site, in the DFT code, 5 runs (144 atoms): 2,125 to 2,177 s each on 16 vCPUs (AMD EPYC).", "PBEsol search for the perfect crystal's volume, in the DFT code (2 atoms): 7 s on 8 vCPUs (AMD EPYC).", "PBEsol single points on r²SCAN's structures, in the DFT code, 3 runs (144 atoms): 715 to 785 s each on 16 vCPUs (AMD EPYC).", "RPBE search for the perfect crystal's volume, in the DFT code (2 atoms): 9 s on 8 vCPUs (AMD EPYC).", "RPBE single points on r²SCAN's structures, in the DFT code, 3 runs (144 atoms): 937 to 1,085 s each on 16 vCPUs (AMD EPYC)."]}